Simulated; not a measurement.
{"formula": "Mg2CoH5", "space_group": "P4/nmm", "property": "electric field gradients and quadrupole couplings", "method": {"name": "r²SCAN", "program": "dft", "known_error": "In our tests on 74 crystals, 83 quadrupole couplings of various elements lay typically 10% from the measured ones, and within 25% four times in five, though small ones can be far off."}, "notes": ["The gradients are for atoms at rest. Vzz is the tensor's principal value of largest size. A coupling is the size of eQVzz/h, for the isotope's tabulated quadrupole moment Q (Stone, IAEA, INDC(NDS)-0833, 2021). A site's number counts its element's sites in the structure's order.", "Our tests had no ²H."], "caution": "The crystal's structure or ground state is in some doubt; see the notes after the results.", "values": {"sites": {"Mg1": {"Vzz_1e21_V_per_m2": 0.6, "asymmetry": 0.0, "isotope": "25Mg", "quadrupole_coupling_size_MHz": 2.88, "highest_NQR_line_MHz": 0.863}, "Mg2": {"Vzz_1e21_V_per_m2": 0.21, "asymmetry": 0.0, "isotope": "25Mg", "quadrupole_coupling_size_MHz": 1.03, "highest_NQR_line_MHz": 0.309}, "Co": {"Vzz_1e21_V_per_m2": -7.81, "asymmetry": 0.0, "Vzz_axis": "along c (towards a neighbouring H)", "isotope": "59Co", "quadrupole_coupling_size_MHz": 79.3, "highest_NQR_line_MHz": 17.0}, "H1": {"Vzz_1e21_V_per_m2": 0.79, "asymmetry": 0.0, "isotope": "2H", "quadrupole_coupling_size_MHz": 0.054, "highest_NQR_line_MHz": 0.041}, "H2": {"Vzz_1e21_V_per_m2": 1.01, "asymmetry": 0.13, "isotope": "2H", "quadrupole_coupling_size_MHz": 0.07, "highest_NQR_line_MHz": 0.055}}}, "structure": {"origin_choice": 2, "cell": {"a": 4.415, "c": 6.542}, "sites": [["Mg", "2a", 0.75, 0.25, 0], ["Mg", "2b", 0.75, 0.25, 0.5], ["Co", "2c", 0.25, 0.25, 0.2422], ["H", "2c", 0.25, 0.25, 0.0062], ["H", "8j", 0.0092, 0.0092, 0.2704]], "relaxed_in": "r²SCAN", "starting_structure": "a calculated one from the Materials Project"}, "ground_state": {"method": "r²SCAN", "program": "dft", "energy_above_hull_meV_per_atom": 0, "magnetic_order": "none"}, "notes_on_the_results": {"notes": ["By Löwdin's projections, Co's d orbitals hold 8.21 electrons, and dxy + dx²−y² − (dxz + dyz)/2 − dz² is −0.41, with z along the axis of Vzz. These counts move charge from anions to cations, so they compare only between sites with like neighbours, and to about 0.03 electron. A positive imbalance makes Vzz more positive, but uneven p orbitals, which aren't counted, often outweigh it.", "The remaining notes are on the crystal's structure and ground state.", "In r²SCAN, a gap as narrow as this crystal's is often half the real one, or less."]}, "run_times": {"this_property": ["r²SCAN single point with electric field gradients (16 atoms, 294 k-points): 8 s on 4 vCPUs (AMD EPYC).", "r²SCAN single point (16 atoms, 294 k-points): 8 s on 4 vCPUs (AMD EPYC).", "Together these used 64 vCPU-seconds."]}}